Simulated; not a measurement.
{"formula": "MnCo3Sb12", "space_group": "R-3", "property": "Mössbauer parameters", "of": {"nucleus": "121Sb"}, "method": {"name": "r²SCAN", "program": "dft", "known_error": "In our tests its isomer shifts missed 16 measured ones by 0.5 mm/s on average, and its quadrupole couplings missed 83 measured ones of various elements, three of them Sb's, by 10% in the median."}, "notes": ["The parameters are for atoms at rest. Velocities are for the γ ray of 37.13 keV. The coupling is eQVzz, for the ground level's tabulated quadrupole moment Q of −543 mb (Stone, IAEA, INDC(NDS)-0833, 2021). A site's number counts its element's sites in the structure's order.", "The hyperfine field rests on the calculated magnetic order, leaves out its orbital and dipolar parts, and isn't given as a value. At Sb in Pd₂MnSb it was 15% too large (Phys. Rev. C 13, OSTI 7362589).", "The isomer shift is against InSb, from the density at the nucleus by a straight line that is fitted to the measured shifts of 16 sites. In our tests that line put InSb itself at +0.47 mm/s, and not at zero. How well it ranks similar crystals hasn't been tested.", "Spin–orbit coupling is left out, which can move the gradients at and beside Sb. In our tests it moved some heavy elements' by next to nothing, and Bi's in Bi₂Se₃ by over half.", "The gradients are those of the magnetic state, whose order, uneven filling of the orbitals or slight distortion can give a site a gradient or an asymmetry that the structure's symmetry forbids.", "The remaining notes are on the crystal's structure and ground state.", "r²SCAN puts the magnetic metals Cr, Fe and Co too low in energy beside many of their compounds, so one that has been made can seem unstable, most of all where that element is among its competing phases.", "r²SCAN can give a metal moments that are too large, or that the real one lacks, and can choose the wrong order."], "values": {"sites": {"Sb1": {"isomer_shift_mm_per_s": -0.56, "quadrupole_coupling_mm_per_s": 7.41, "Vzz_1e21_V_per_m2": -16.9, "asymmetry": 0.63, "Vzz_axis": "at 29° to its shortest bond (to Co)", "contact_hyperfine_field_T": null}, "Sb2": {"isomer_shift_mm_per_s": -1.03, "quadrupole_coupling_mm_per_s": 8.41, "Vzz_1e21_V_per_m2": -19.2, "asymmetry": 0.67, "Vzz_axis": "at 25° to its shortest bond (to Co)", "contact_hyperfine_field_T": null}}, "mean_isomer_shift_mm_per_s": -0.79}, "structure": {"cell": {"a": 12.988, "c": 7.876}, "sites": [["Mn", "3a", 0, 0, 0], ["Co", "9e", 0.5, 0, 0], ["Sb", "18f", 0.0063, 0.1765, 0.8258], ["Sb", "18f", 0.0577, 0.7837, 0.6165]], "relaxed_in": "r²SCAN", "starting_structure": "a guess, made by putting other elements into another crystal's structure, and relaxing or resizing it with learned potentials"}, "ground_state": {"method": "r²SCAN", "program": "dft", "energy_above_hull_meV_per_atom": 29, "magnetic_order": "ferrimagnetic"}, "notes_on_the_results": {"notes": ["At Sb1 the calculation gives a contact hyperfine field of −4.6 T, counted as positive along the crystal's net spin moment.", "At Sb2 the calculation gives a contact hyperfine field of −26.7 T, counted as positive along the crystal's net spin moment.", "By Löwdin's projections, Sb1's valence shell holds 1.72 s and 3.39 p electrons, of which the p orbital along the axis of Vzz holds 1.24 electrons, and the two across it 1.08 each on average; Sb2's valence shell holds 1.73 s and 3.27 p electrons, of which the p orbital along the axis of Vzz holds 1.21 electrons, and the two across it 1.03 each on average. These counts move charge from anions to cations, so they compare only between sites with like neighbours, and to about 0.03 electron. In our tests an imbalance of under 0.2 electron followed the gradient poorly. In a few test crystals an s electron was worth about −19 mm/s of shift, and a p electron +1."]}, "run_times": {"this_property": ["r²SCAN single point with electric field gradients, 2 runs (16 atoms, spin-polarised): 60 s (256 k-points) and 1.8 min (8×8×8 k-mesh) on 16 vCPUs (AMD EPYC).", "r²SCAN single point (16 atoms, 256 k-points, spin-polarised): 75 s on 16 vCPUs (AMD EPYC).", "Together these used 64 vCPU-minutes."]}}